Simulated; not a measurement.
{"material": "amorphous Be₀.₆Tb₀.₄O₁.₂ on GaN", "family": "amorphous insulators on GaN and silicon carbide", "design": {"channel": "GaN", "host": "Be", "guest": "Tb", "share": 0.4, "nitrogen": 0}, "what": "band alignment of amorphous Be₀.₆Tb₀.₄O₁.₂ on GaN(0001)", "method": "The line-up is the mean of 10 stacks in r²SCAN, and the insulator's edges are the median of 6 vibrating cells in dielectric-dependent PBE0. All were quenched with the learned potential PET-MAD. The channel's edges are HSE06's, with spin–orbit coupling. The code is our DFT code, but for the channel's lattice and spin–orbit shift and the permittivity, which are VASP's. The interfaces are abrupt, with no interlayer. A stack has a gap if r²SCAN gives it over 0.3 eV at its one k-point. The others are averaged in, and the barriers are unsound if they are the majority. The optical permittivity is from r²SCAN in VASP.", "check_against_measurements": {"summary": "Barriers for holes were compared with 18 photoemission values from three groups, mostly of simple oxides on GaN. A change of insulator within one group's values was 0.63 eV off, against 1.03 eV for predicting no change, but among the metal oxides alone it was hardly better than predicting no change. Barriers for electrons failed the same check (1.6 eV off, no better than no change), and oxynitrides, the interface's own dipole and the other properties are unchecked.", "properties": {"barrier for holes": {"bar": "missed, with an error in a change of 0.63 eV, where 0.5 was allowed and predicting no change gives 1.03", "least_change_taken_as_resolved": "0.65 eV"}}, "failed": {"barrier for electrons": "an error in a change of 1.63 eV, against a bar of 0.50 and 1.60 for predicting no change"}}, "known_limit": "Against 12 measured cases on GaN and SiC, ten of this method's conduction edges were within about 0.8 eV, as often high as low. MgO's was about 3 eV too low, and that of an oxide of Al and Ti 1.5 eV too high. So a change in the barrier for electrons between insulators was no better than predicting none. Where our DFT code holds a lanthanide's 4f shell in the core, it uses pslibrary's PAW files with an added f projector. That projector was set by agreement with VASP, so a repeat in VASP isn't wholly independent.", "caveats": ["The learned potential treated Tb as Y. DFT has Tb with its 4f shell in the core, so the edges leave out any 4f levels.", "By our own rule, a cell is partly crystallised if its cations' strongest Bragg peak is over half a perfect crystal's. Glassy ones have 0.15 to 0.4 of it, and some lie between.", "The hybrid's gaps of these glasses can miss those of real films by about 2 eV either way. Silica's is 9.9 eV against a measured 8.9 (Afanas'ev and Stesmans, 2000), and MgO's barriers on GaN are 2.3 eV for holes and 0.1 for electrons, against a measured 1.2 and 2.8 (Supardan and colleagues, 2019)."], "percent_of_stacks_with_a_gap": 100.0, "channel_gap_ev": 3.154, "values": {"electron_barrier_ev": 1.907, "hole_barrier_ev": 1.287, "insulator_gap_ev": 6.348, "density_g_cm3": 5.915, "optical_permittivity": 3.396}, "standard_errors_of_sampling": {"electron_barrier_ev": 0.18, "hole_barrier_ev": 0.092, "insulator_gap_ev": 0.164, "density_g_cm3": 0.04, "optical_permittivity": 0.021}, "partly_crystallised_but_counted_with_the_rest": {"stacks": "0 of 10", "cells_of_the_glass": "0 of 6"}, "definitions": "The barrier for holes is the channel's valence edge less the insulator's, and that for electrons is the insulator's conduction edge less the channel's. By our own rule, the glass's valence edge passes over one filled level for every 20 anions, which in oxides usually puts it 0.2 to 0.7 eV under the highest, and with nitrogen can put it further. Its conduction edge passes over up to as many empty levels that are spread over fewer than ten atoms.", "run_times": ["r²SCAN and HSE06 on the channel's crystal in our DFT code (4 atoms): 11 s on 16 vCPUs (Intel Xeon).", "melt, quench and vibrations of the glass with PET-MAD, 6 runs (121 atoms): 1,075 to 2,117 s each on 4 vCPUs (Intel Xeon).", "r²SCAN relaxation of the glass in our DFT code, 6 runs (121 atoms): 95 to 369 s each on 16 vCPUs (AMD EPYC, Intel Xeon).", "levels of the glass in our DFT code, once with HSE06 and twice with dielectric-dependent PBE0, 6 runs (121 atoms): 212 to 403 s each on 16 vCPUs (AMD EPYC, Intel Xeon).", "melt and quench of the insulator on the channel with PET-MAD, 10 runs (298 atoms): 808 to 1,877 s each on 16 vCPUs (AMD EPYC, Intel Xeon).", "r²SCAN relaxation of the stack in our DFT code, 10 runs (388 atoms): 282 to 616 s each on 16 vCPUs (AMD EPYC, Intel Xeon)."]}